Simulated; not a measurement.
{"formula": "Rb2BiUTe4", "space_group": "P2/m", "property": "magnetic ground state among collinear orders", "method": {"name": "r²SCAN+rVV10", "program": "dft", "known_error": "On compounds of Ce, Yb and the actinides in our tests, it told rightly whether a magnet has a net moment or is an antiferromagnet in 29 of 41, and gave moments to 30 of 43 that have no magnetic order. Its competing phases and elements may have used any of our builds. Put on one zero, their energies agreed within 0.13 meV per atom in nine of ten, but about one magnetic run in fifty ended in another state."}, "notes": ["The moments are spins alone, and a site's is that within a sphere whose radius is about 0.4 of its atom's shortest bond.", "A label such as Te2 counts that element's sites, in the structure's order.", "The values with spin–orbit coupling rest on a further run, with no atom moved and the spins started along c. All the others leave it out. A small change in an actinide's spin doesn't show that the coupling matters little.", "A partly filled 5f shell has several states in r²SCAN, and a calculation can end in one that is up to 0.1 eV per atom above the lowest, with another gap and another ranking of the magnetic orders.", "The moments on uranium are the spins alone, without the orbital moment, which opposes the spin and is usually as large or larger. The real moments on uranium, and their order, may be quite different, or they may vanish.", "Without spin–orbit coupling, the gap in r²SCAN+rVV10 of a compound of Pb, Bi or Po can be far wider than the real one, as it is in PbTe and Bi₂Te₃.", "With spin–orbit coupling a gap in r²SCAN+rVV10 is usually too narrow, so it needn't be nearer the real one than the gap without."], "caution": "Some of these results are doubtful; see the notes after them.", "values": {"magnetic_order": "antiferromagnetic", "kind_of_order_is_decided_in_this_method": true, "net_moment_μB_per_formula_unit": 0.0, "site_moments_μB": {"U": [2.82, -2.82], "Te2": [0.03, -0.03]}, "with_spin_orbit": {"sizes_of_spin_moments_μB": {"U": 2.63}}, "without_it_on_the_same_k_points": {"sizes_of_spin_moments_μB": {"U": 2.81}}, "list_of_orders": [{"order": "the ground state's order (spins opposed in none of the U–U pairs at 4.60 Å, all at 8.01 Å and all at 8.83 Å)", "energy_meV_per_magnetic_atom": -2.7}, {"order": "spins opposed in none of the U–U pairs at 4.60 Å, all at 8.01 Å and none at 8.83 Å", "energy_meV_per_magnetic_atom": -2.5}, {"order": "spins opposed in none of the U–U pairs at 4.60 Å, none at 8.01 Å and all at 8.83 Å", "energy_meV_per_magnetic_atom": -0.2}, {"order": "parallel spins", "energy_meV_per_magnetic_atom": 0}, {"order": "spins opposed in all of the U–U pairs at 4.60 Å, none at 8.01 Å and all at 8.83 Å", "energy_meV_per_magnetic_atom": 4.6}]}, "structure": {"cell": {"a": 8.014, "b": 4.6, "c": 8.827, "beta": 107.42}, "sites": [["Rb", "1a", 0, 0, 0], ["Rb", "1e", 0.5, 0.5, 0], ["Bi", "1f", 0, 0.5, 0.5], ["U", "1g", 0.5, 0, 0.5], ["Te", "2m", 0.2338, 0, 0.7054], ["Te", "2n", 0.2632, 0.5, 0.2932]], "relaxed_in": "r²SCAN+rVV10", "starting_structure": "a calculated one from the Alexandria database"}, "ground_state": {"method": "r²SCAN+rVV10", "program": "dft", "energy_above_hull_meV_per_atom": 3}, "notes_on_the_results": {"notes": ["By their coarse meshes of k-points, the list's energies can be several meV off.", "Spins are parallel out to 4.60 Å, and opposed in all of the U–U pairs at 8.01 Å and in all at 8.83 Å. The spins form alternating (1 0 −1) layers, 6.8 Å apart.", "This is the lowest state found from ten collinear starts. The list's distances and energies, per U, are from rougher runs with fewer k-points, on the structure relaxed from parallel spins. With the full k-points, and relaxed only where that promised a gain, this state lies 2.1 meV per U below parallel spins. Relaxing this order promised next to no gain, so its structure is the one to which the parallel start relaxed. The list leaves out further states, from +4.6 up."]}}